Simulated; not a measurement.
{"formula": "ZnFeGaO4", "space_group": "Imma", "property": "dielectric response", "method": {"name": "r²SCAN+U (U = 2.5 eV on Fe) finite displacements for the vibrations and the Born charges, by forces and Berry phases, and HSE06 perturbation theory for the electronic permittivity, at 0 K, in its magnetic order", "program": "dft", "known_error": "In our tests of this method on magnetic insulators in which HSE06 gave a value, most of them with a U, the electronic permittivity was typically 5% from the measured one (12 crystals, whose mean errors reached 10%), and the static one typically 7% (15, many measured at room temperature, whose mean errors reached 21%)."}, "notes": ["Perturbation theory here doesn't take r²SCAN with spin, so the electronic permittivity is HSE06's, on the same structure.", "The indices and the reflectance, at normal incidence, hold well below the gap and above the vibrations, and the polarisability is by Clausius and Mossotti's relation. A single permittivity is a mean over directions, and the single index and the reflectance follow from the mean electronic permittivity. The principal indices are listed lowest first, and the birefringence is their spread.", "Tensors have x along a and y in the plane of a and b, and a Born tensor is that of the atom at its site's listed position, with a row for each direction of the field. An element's sites are numbered in the structure's order.", "The listed frequencies are harmonic, at Γ and transverse, with each degenerate set given once. Stability away from Γ wasn't calculated.", "The remaining notes are on the crystal's structure and ground state.", "In our tests on oxides, the gap in r²SCAN with a U missed measured ones by 0.5 eV on average, and was about as often too wide as too narrow.", "r²SCAN+U can choose the wrong magnetic order, or give one to a crystal that really has none."], "structure": {"cell": {"a": 5.922, "b": 5.934, "c": 8.411}, "sites": [["Zn", "4e", 0, 0.25, 0.6242], ["Fe", "4a", 0, 0, 0], ["Ga", "4c", 0.25, 0.25, 0.25], ["O", "8h", 0, 0.0244, 0.2414], ["O", "8i", 0.2315, 0.25, 0.0135]], "relaxed_in": "r²SCAN+U (U = 2.5 eV on Fe)", "starting_structure": "a calculated one from the Materials Project"}, "values": {"static_permittivity": 12.5, "electronic_permittivity": 4.19, "ionic_permittivity": 8.31, "refractive_index": 2.05, "principal_refractive_indices": [2.017, 2.046, 2.078], "birefringence": 0.061, "reflectance_below_the_gap": 0.118, "electronic_polarisability_Å3_per_formula_unit": 9.09, "static_permittivity_tensor": [[11.0, 0, 0], [0, 14.0, 0], [0, 0, 12.4]], "electronic_permittivity_tensor": [[4.07, 0, 0], [0, 4.32, 0], [0, 0, 4.19]], "born_charges_e": [{"site": "Zn", "mean": 2.33, "tensor": [[2.42, 0, 0], [0, 2.25, 0], [0, 0, 2.34]]}, {"site": "Fe", "mean": 3.37, "tensor": [[2.68, 0, 0], [0, 4.1, 0.58], [0, 0.47, 3.33]]}, {"site": "Ga", "mean": 3.12, "tensor": [[3.39, 0, 0.75], [0, 2.82, 0], [0.81, 0, 3.16]]}, {"site": "O1", "mean": -2.17, "tensor": [[-1.94, 0, 0], [0, -2.22, 0.14], [0, 0.14, -2.36]]}, {"site": "O2", "mean": -2.24, "tensor": [[-2.3, 0, 0.1], [0, -2.36, 0], [0.1, 0, -2.05]]}], "infrared_active_frequencies_cm-1": [125, 129, 168, 169, 173, 216, 324, 324, 327, 362, 373, 385, 391, 409, 416, 522, 531, 542, 544, 662], "permittivity_that_each_adds": [0.01, 0.0, 0.08, 0.09, 0.08, 0.03, 1.13, 0.66, 0.88, 1.87, 1.52, 1.21, 0.01, 0.16, 0.11, 0.0, 0.12, 0.15, 0.2, 0.0], "other_optical_frequencies_cm-1": [128, 176, 180, 181, 217, 323, 325, 333, 358, 363, 396, 443, 454, 467, 518, 585, 589, 590, 683], "highest_polar_longitudinal_frequency_cm-1": 665}, "ground_state": {"method": "r²SCAN+U", "program": "dft", "energy_above_hull_meV_per_atom": 7, "magnetic_order": "antiferromagnetic"}, "notes_on_the_results": {"notes": ["Of the 8.31 that the ions add to the mean permittivity, 1.87 comes from the vibration at 362 cm⁻¹ (kinetic energy 61% O and 27% Ga), 1.52 from that at 373 cm⁻¹ (59% O, 20% Fe and 20% Ga) and 1.21 from that at 385 cm⁻¹ (71% O, 14% Fe and 14% Ga). The lowest vibration that adds 0.1 or more is at 324 cm⁻¹ (51% Fe, 19% O, 16% Zn and 15% Ga), and adds 1.13. The polar vibrations' mean frequency, weighted by what each adds and taken over inverse squares, is 347 cm⁻¹. That leaves out those under 169 cm⁻¹, which together add only 0.09.", "The lowest optical vibration's kinetic energy is 69% Fe and 24% Ga, and the highest one's 100% O.", "The structure's symmetry forbids piezoelectricity.", "For comparison, the crystal was relaxed again and calculated wholly in PBEsol, with a U of 3.5 eV on Fe. Its volume there is the same. Its gap on the k-mesh is then 1.32 eV. That gives a mean electronic permittivity of 5.19 and a static one of 14.2, with the lowest vibration at 116 cm⁻¹. That relaxation, and any run in PBEsol with phonons or Berry phases, count in this record's times, but not in its values."]}, "run_times": {"this_property": ["r²SCAN+U finite-difference Γ-point phonons with their ground state (28 atoms, 72 k-points, spin-polarised): 5.4 min on 16 vCPUs (AMD EPYC).", "r²SCAN+U single point with Berry-phase polarisation, 16 runs (28 atoms, 100 k-points, spin-polarised): 12 to 46 s each on 16 vCPUs, summing to 8.6 min.", "HSE06 single point (28 atoms, 3×3×3 k-mesh, spin-polarised): 29 s on 16 vCPUs (AMD EPYC).", "HSE06 DFPT permittivity and Born charges with their ground state (28 atoms, 3×3×3 k-mesh, further k-points of its own for the field's response, spin-polarised): 5.4 min on 32 vCPUs (AMD EPYC).", "PBEsol+U single point (28 atoms, 36 k-points, spin-polarised): 17 s on 4 vCPUs (AMD EPYC).", "PBEsol+U single point (28 atoms, 150 k-points, spin-polarised): 15 s on 16 vCPUs (AMD EPYC).", "PBEsol+U relaxation (28 atoms, 36 k-points, spin-polarised, 4 steps): 8 s on 16 vCPUs (AMD EPYC).", "PBEsol+U single point with band energies, 2 runs (28 atoms, 150 k-points, spin-polarised): 16 s (bands at 8 k-points) and 26 s (bands at 73 k-points) on 16 vCPUs (AMD EPYC).", "PBEsol+U DFPT Γ-point phonons, permittivity and Born charges with their ground state (28 atoms, 72 k-points, further k-points of its own for the field's response, spin-polarised): 3.9 min on 16 vCPUs (AMD EPYC).", "Together these used 8.1 vCPU-hours."]}}